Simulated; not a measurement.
{"formula": "Ca3Zn8In3", "space_group": "Immm", "property": "relaxed structure and formation energy", "method": {"name": "r²SCAN", "program": "dft", "known_error": "On alloys and other crystals with few anions or none in our tests, it missed measured formation enthalpies by 0.05 eV per atom and volumes by 1.5% on average. Its competing phases and elements may have used any of our builds. Put on one zero, their energies agreed within 0.13 meV per atom in nine of ten, but about one magnetic run in fifty ended in another state."}, "notes": ["A learned potential took the relaxation's first steps, and DFT finished it. No distortion of lower symmetry was looked for, except any that an order of spins or orbitals brings, so the crystal may be unstable against one.", "The hull is built from a list of measured and predicted phases of these elements, in the same method. Most of those were relaxed by a learned potential and then loosely by DFT, which in a few left the potential's cell as it was.", "The states at the Fermi level are averaged over about 0.1 eV.", "A label such as Ca1 counts that element's sites, in the structure's order.", "The formation energy is relative to fcc Ca, hcp Zn and tetragonal In.", "Our list of phases has no other structure of this formula, so none was compared."], "values": {"formation_energy_eV_per_atom": -0.307, "energy_above_hull_meV_per_atom": 58, "cohesive_energy_eV_per_atom": 2.11, "band_gap_eV": 0.0, "states_at_fermi_level_per_eV_per_atom": 0.38, "unenhanced_sommerfeld_coefficient_mJ_per_K2_per_mol_of_atoms": 0.91, "density_g_per_cm3": 5.78, "volume_Å3_per_atom": 20.27, "magnetic_order": "none", "dimensions_of_bonding": 3, "is_polar": false, "nearest_neighbours_Å": {"Zn–Zn": 2.53, "Zn–In": 2.68, "Ca–Zn": 3.08}, "neighbours": {"Ca1": "12 Zn (4 at 3.28 and 8 at 3.38 Å) and 4 In at 3.51 Å", "Ca2": "10 Zn (4 at 3.08, 4 at 3.24 and 2 at 3.28 Å) and 4 In (2 at 3.39 and 2 at 3.41 Å)", "Zn1": "3 Zn (2 at 2.58 and 1 at 2.59 Å), 3 In (2 at 2.97 and 1 at 3.05 Å) and 4 Ca (2 at 3.24 and 2 at 3.28 Å)", "Zn2": "4 Zn (1 at 2.53, 2 at 2.58 and 1 at 2.59 Å), 1 In at 2.68 Å and 4 Ca (2 at 3.08 and 2 at 3.38 Å)", "In1": "4 Zn at 3.05 Å, 4 In at 3.07 Å and 4 Ca at 3.41 Å [cuboctahedron]", "In2": "6 Zn (2 at 2.68 and 4 at 2.97 Å), 2 In at 3.07 Å and 4 Ca (2 at 3.39 and 2 at 3.51 Å)"}, "shortest_distances_of_other_pairs_Å": {"Ca–Ca": 3.99}, "lowest_mixture_of_other_formulas": [{"formula": "CaZn5", "space_group": "P6/mmm", "share_of_atoms": 0.615, "formation_energy_eV_per_atom": -0.263, "structure_is_from": "the Materials Project"}, {"formula": "CaIn2", "space_group": "P6_3/mmc", "share_of_atoms": 0.321, "formation_energy_eV_per_atom": -0.594, "structure_is_from": "the Materials Project"}, {"formula": "Ca4Zn51", "space_group": "R-3", "share_of_atoms": 0.063, "formation_energy_eV_per_atom": -0.196, "structure_is_from": "the Materials Project"}], "energy_above_that_mixture_meV_per_atom": 58}, "structure": {"cell": {"a": 4.379, "b": 9.8, "c": 13.222}, "sites": [["Ca", "2a", 0, 0, 0], ["Ca", "4i", 0, 0, 0.302], ["Zn", "8l", 0, 0.2654, 0.151], ["Zn", "8l", 0, 0.3711, 0.3307], ["In", "2d", 0.5, 0, 0.5], ["In", "4h", 0, 0.2199, 0.5]], "relaxed_in": "r²SCAN", "before_relaxation": {"source": "a calculated one from the Alexandria database", "space_group": "Immm", "cell": {"a": 4.351, "b": 10.151, "c": 13.322}, "sites": [["Ca", "2a", 0, 0, 0], ["Ca", "4i", 0, 0, 0.3036], ["Zn", "8l", 0, 0.2687, 0.154], ["Zn", "8l", 0, 0.3746, 0.333], ["In", "2d", 0.5, 0, 0.5], ["In", "4h", 0, 0.2198, 0.5]]}}, "notes_on_the_results": {"notes": ["No lower state came from starting with parallel spins."]}, "run_times": {"relaxation_and_ground_state": ["The learned potential PET-MAD, first guess at the structure, which DFT may not use (14 atoms): 16 s on 4 vCPUs (AMD EPYC).", "r²SCAN single point, 2 runs (14 atoms): 15 s (135 k-points, light settings) and 21 s (40 k-points, spin-polarised) on 4 vCPUs (AMD EPYC).", "r²SCAN single point, 3 runs (14 atoms): from 10 s to 15 s (both of those: 135 k-points, spin-polarised, light settings) on 16 vCPUs (AMD EPYC), summing to 37 s.", "r²SCAN relaxation, 2 runs (14 atoms): 15 s (135 k-points, 5 steps) and 20 s (324 k-points, 4 steps) on 16 vCPUs (AMD EPYC).", "r²SCAN single point with band energies (14 atoms, 160 k-points, bands at 148 k-points): 16 s on 16 vCPUs (AMD EPYC).", "Together these used 27 vCPU-minutes."]}}